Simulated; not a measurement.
{"formula": "Li4Ca(BO3)2", "space_group": "Pnnm", "property": "point defect", "of": {"defect": "N on O's site", "site": ["O", "4g", 0.2526, 0.8584, 0]}, "method": {"name": "HSE06 supercell at one k-point, with the atoms held where r²SCAN left them after a search in PBEsol, and corrected for its size", "program": "VASP 6.6.1, with our DFT code for the band gap and the permittivities, and pydefect 0.10.1 for the correction"}, "notes": ["Only the nearest neighbours are listed, so longer bonds may be left out.", "The remaining notes are on the crystal's structure and ground state.", "The gap in r²SCAN is typically 20 to 30% too narrow, by our tests."], "caution": "Some of these results are doubtful; see the notes after them.", "structure": {"cell": {"a": 8.055, "b": 9.211, "c": 3.464}, "sites": [["Li", "4g", 0.169, 0.4523, 0], ["Li", "4g", 0.4854, 0.8019, 0], ["Ca", "2a", 0, 0, 0], ["B", "4g", 0.2274, 0.7098, 0], ["O", "4g", 0.0711, 0.6499, 0], ["O", "4g", 0.2526, 0.8584, 0], ["O", "4g", 0.3647, 0.6188, 0]], "relaxed_in": "r²SCAN", "starting_structure": "a calculated one from the Materials Project"}, "values": {"host_band_gap_eV": 6.68, "stable_charges": [1, 0, -1], "transition_levels": [{"charges": "+1/0", "above_valence_band_eV": 0.89, "below_conduction_band_eV": 5.79}, {"charges": "0/-1", "above_valence_band_eV": 3.17, "below_conduction_band_eV": 3.52}]}, "ground_state": {"method": "r²SCAN", "program": "our DFT code", "energy_above_hull_meV_per_atom": 0, "magnetic_order": "none"}, "notes_on_the_results": {"notes": ["Charges from +3 to −1 were calculated, in a supercell of 104 atoms whose images lie 10.6 Å apart. There, at one mean-value k-point, away from Γ, VASP relaxed 16 defect structures with PBEsol, and then, with r²SCAN, the best at each charge that the defect held. A relaxation stops, often at its first step in the second functional, once it is predicted to gain under 4 meV more in the first or 8 meV in the second, and that gain is counted. One that runs out of steps may have up to 50 meV left. The size correction (after Kumagai and Oba) uses a static permittivity of 5.6 to 11.6 by axis. Of three sites it is on the one that is lowest at a charge of −1, by 0.02 and 0.02 eV in PBEsol. Its other charges were started only there, and on another site its levels may differ.", "VASP then ran HSE06 on three of the defect's structures and on the perfect cell, with the atoms held. Those are the states that were stable in r²SCAN or might become so, and the hybrid hasn't tested any other charge. The valence-band top is the perfect cell's highest level, moved by r²SCAN's step from its k-point to the true top, and the gap of 6.7 eV is HSE06's by our DFT code.", "As the Fermi level rises through the gap, the defect's charge goes from +1 to 0, then −1. (+1/0) lies 0.89 eV above the valence-band top and 5.79 eV below the conduction-band bottom. (0/−1) lies 3.17 eV above the valence-band top and 3.52 eV below the conduction-band bottom.", "Counting from the valence-band top, the study from r²SCAN's energies, in the same gap, has (+1/0) at 0.78 eV; (0/−1) at 3.22 eV.", "At a charge of −1, it has 1 B at 1.40 Å and 3 Li at 1.97 to 2.00 Å, where O had 1 B at 1.38 Å and 3 Li at 1.95 to 2.04 Å. At a charge of 0, with one unpaired electron and 76% of the atoms' spin on one N, it has 1 B at 1.43 Å and 3 Li at 2.08 to 2.11 Å, where O had 1 B at 1.38 Å and 3 Li at 1.95 to 2.04 Å. At a charge of +1, it has 1 B at 1.39 Å and 3 Li at 1.96 to 2.18 Å, where O had 1 B at 1.38 Å and 3 Li at 1.95 to 2.04 Å, and lies 0.3 Å off the site.", "In the study in r²SCAN, the last hole at a charge of +1 is bound hardly more deeply, if at all, than one that traps itself in the perfect crystal, which gains 1.09 eV with its self-interaction avoided. So it may belong or pass to the host, and that charge may not be stable. HSE06 often makes so wide a gap too narrow, by a few tenths of an eV or, in the widest, by over 2 eV, so levels may lie further from one edge or both than is given, and one just inside the true gap may be missed."], "on_the_method": {"known_error": "Only two deep acceptors' levels were checked, which were 0.06 and 0.13 eV deeper than measured."}}, "run_times": {"this_property": ["Our DFT code, r²SCAN single point (26 atoms, 40 k-points): 9 s on 4 vCPUs (Intel Xeon).", "Our DFT code, HSE06 single point with band energies (26 atoms, 24 k-points, bands at 1 k-point): 60 s on 16 vCPUs (Intel Xeon).", "Our DFT code, r²SCAN single point with band energies (26 atoms, 108 k-points, bands at 4 k-points): 11 s on 4 vCPUs (Intel Xeon).", "Our DFT code, r²SCAN DFPT Γ-point phonons, permittivity and Born charges with their ground state (26 atoms, 40 k-points, further k-points of its own for the field's response): 39 s on 16 vCPUs (AMD EPYC).", "pydefect, finite-size charge corrections, 18 runs: 2 to 4 s each on 4 vCPUs, summing to 44 s.", "Its runs, timed or not, include those on the perfect crystal, and the semilocal search for the defect's structures."]}}